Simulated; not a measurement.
{"material": "amorphous Ca₅₉Zr₂₀Ti₁₆P₅", "nominal_atomic_percent": {"Ca": 59.0, "P": 5.0, "Ti": 16.0, "Zr": 20.0}, "how_its_cells_were_made": "The learned potential PET-MAD-S 1.6 cooled 6 melts of about 100 atoms (starting temperature 1900 to 2400 K) at 21 to 26 K/ps, with its pressure corrected to DFT's, to 45% of their starting temperature, and then to 300 K in a few ps. VASP, in r²SCAN at one k-point, without spin, then relaxed each glass's atoms and volume at 0 K. So fast a quench leaves more disorder than a real glass has, and the composition may really crystallise or unmix.", "caution": "Some of these results are doubtful; see the notes after them.", "cell": "Number 2 of 6. One cell's values scatter about the glass's.", "atoms_in_the_cell": {"Ca": 60, "P": 6, "Ti": 16, "Zr": 20}, "structure": {"method": "A learned potential's quench, relaxed in r²SCAN by VASP.", "cubic_cell_side_angstrom": 14.952, "positions_angstrom": {"Ca": [[14.25, 7.96, 0.84], [3.07, 3.26, 4.93], [2.6, 13.4, 11.21], [1.52, 7.1, 4.17], [11.47, 1.23, 8.87], [14.8, 10.64, 10.3], [0.54, 10.88, 1.92], [3.47, 8.4, 1.14], [5.88, 4.39, 2.19], [8.54, 14.39, 7.14], [7.89, 10.59, 9.35], [0.89, 13.11, 7.53], [6.27, 13.74, 13.86], [3.9, 1.15, 1.49], [6.46, 14.3, 10.26], [1.07, 5.27, 7.68], [6.51, 7.63, 14.75], [12.83, 11.3, 13.59], [11.31, 9.29, 10.18], [5.34, 4.72, 7.66], [0.97, 13.95, 14.53], [4.52, 13.94, 6.01], [5.61, 7.3, 4.14], [11.84, 12.19, 7.92], [8.99, 10.41, 13.16], [9.42, 13.97, 0.56], [1.71, 10.22, 13.46], [7.46, 10.39, 1.83], [5.16, 10.55, 12.52], [3.96, 12.13, 1.26], [6.7, 13.95, 2.95], [14.53, 1.88, 2.39], [10.03, 13.42, 11.09], [0.58, 2.02, 10.32], [0.17, 9.0, 7.03], [3.23, 4.55, 10.51], [3.01, 10.63, 4.76], [9.92, 12.35, 4.32], [4.02, 7.97, 7.34], [10.7, 8.98, 5.84], [5.95, 7.39, 10.86], [1.87, 6.42, 13.66], [12.52, 0.11, 5.36], [6.65, 1.93, 4.93], [7.99, 7.52, 7.31], [3.97, 1.42, 8.58], [1.49, 14.07, 3.8], [2.4, 8.14, 10.63], [13.82, 14.01, 10.88], [11.29, 9.79, 1.92], [5.01, 4.88, 13.62], [6.75, 10.79, 5.65], [2.04, 4.59, 1.7], [4.06, 1.47, 12.59], [4.12, 11.29, 8.71], [0.31, 1.79, 6.74], [13.63, 11.2, 4.78], [0.71, 2.66, 13.8], [12.24, 0.47, 13.8], [12.78, 13.54, 1.97]], "P": [[4.17, 7.9, 13.09], [7.7, 1.61, 2.12], [8.73, 1.17, 10.08], [11.57, 1.23, 1.66], [10.64, 2.77, 13.29], [8.62, 7.85, 10.03]], "Ti": [[9.24, 6.68, 12.11], [14.84, 5.16, 11.45], [8.3, 4.07, 13.16], [11.81, 3.17, 3.38], [8.71, 5.18, 0.59], [10.1, 4.79, 7.69], [10.6, 6.36, 9.53], [12.47, 3.58, 6.55], [12.24, 3.34, 0.41], [12.83, 3.34, 12.2], [10.82, 5.16, 13.7], [13.75, 5.01, 2.27], [9.56, 2.42, 0.57], [14.24, 7.84, 12.32], [8.06, 5.28, 9.6], [12.31, 5.91, 11.52]], "Zr": [[13.73, 5.32, 14.1], [14.19, 4.57, 4.8], [12.74, 6.48, 7.09], [10.1, 2.63, 5.81], [10.96, 5.59, 4.9], [8.73, 1.15, 12.7], [6.79, 2.15, 14.67], [9.63, 7.72, 0.0], [8.88, 7.1, 2.92], [9.72, 0.79, 3.45], [11.31, 5.89, 1.65], [7.99, 2.79, 8.16], [14.1, 7.21, 9.68], [13.1, 7.4, 4.01], [6.83, 2.96, 11.03], [11.71, 8.0, 13.21], [13.06, 4.28, 9.28], [8.01, 4.82, 5.6], [8.97, 3.92, 3.13], [10.04, 3.64, 10.79]]}}, "density": {"method": "The volume that VASP's r²SCAN gave after the learned potential's quench.", "known_error": "Against 31 measured amorphous metals it was 3% high on average, and its root-mean-square error in a change was 9%.", "g_per_cm3": 2.57}, "resistivity": {"method": "Calculated by the Kubo–Greenwood formula, in r²SCAN without spin, by our plane-wave PAW DFT code, at 500 eV on a shifted 3×3×3 mesh. The formula's delta function is broadened to a half-width of 0.1 eV at 1/e of its height. The conductivity is averaged over the axes. The structure is VASP's relaxed one, with no thermal motion, so the temperature enters only by the Fermi function. Spin–orbit coupling, localisation beyond the cell, and a real sample's impurities, voids and surfaces are left out.", "known_error": "It narrowly missed our bar on 93 measured amorphous metals with under 40% of Mn, Fe and Co. It was about 10% low on average, and the root-mean-square error of the logarithm was 26% (32% among films), against 53% for one constant. By a split made afterwards, the 71 that are based on transition metals give 21% against 28%, with 83% of clearly different pairs in the right order, where our bar is 85%. All ten that measure over 300 µΩ cm came out at 0.4 to 0.7 of that. Only one of the 93 held nitrogen, and none was a boride or phosphide of an early transition metal.", "at_300_k_microohm_cm": 158.0, "at_other_broadenings_microohm_cm": {"0.05 eV": 165.0, "0.2 eV": 163.0, "0.4 eV": 184.0}, "notes_on_the_results": {"cautions": ["Among the checked alloys that were calculated at 100 to 200 µΩ cm, one constant did as well as this method (22%), so a small difference from another such alloy may not be real."]}}, "density_of_states": {"method": "Our sums over the same levels, in r²SCAN without spin, by our plane-wave PAW DFT code, each broadened by exp(−x²/s²) with s = 0.15 eV, and counting both spins.", "known_error": "It wasn't checked against measurements. A measured Sommerfeld coefficient is larger than the bare one, by the electrons' coupling to vibrations and spins.", "at_the_fermi_level_per_ev_and_atom": 1.1}, "notes_on_the_results": {"caution": ["Some or all of this alloy's cells have partly unmixed, into domains about as wide as a cell. So the values can depend on the cell's size, and needn't be a uniform glass's."]}, "run_times": ["r²SCAN ground state and Kubo–Greenwood sums in our DFT code (102 atoms): 591 s on 16 vCPUs (AMD EPYC)."]}